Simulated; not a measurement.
{"series": "Core levels of the products of the adsorption of CH2 on the close-packed faces of bare metals", "what_changes": "the metal", "about": "These values are gathered from the members' own records, and the series may have further members that aren't given here. A pair of members is compared in the methods that have both. The methods disagree on it if two put it in opposite orders, each by more than any stated margin, and it's otherwise too close to tell if one is within that margin. Signs are counted likewise. A percentage is null where the mean size is within the margin. Agreement between methods doesn't show that they're right.", "quantities": [{"quantity": "C 1s binding energy from the Fermi level, in eV", "methods_and_checks": ["Plane-wave PAW DFT in VASP 6.6.1, as the difference of total energies with and without a core hole, corrected on a surface for the hole's periodic images. Each functional takes the same structure, which r²SCAN+rVV10 in our DFT code relaxed, mostly from a learned potential's proposal. Each element's binding energies are tied to one measured line, so the functionals' agreement on their size shows little, and it's their changes between members that test them. The runs have a frozen core, and on our test molecules r²SCAN's 2p shifts of Al, Si, P and S were on average 6 to 7% larger than all-electron PySCF's, by up to 0.6 eV, and some metals' were off by as large a share or more. A small shift whose initial- and final-state parts nearly cancel can be off by a larger one. A member with unlike atoms of an element gives the sort that its note names. Unless the quantity names an element, that atom can be of another element from one member to the next, as the one that binds comes first. Outside metals each face has its own zero, its vacuum level, so a change of binding energy between faces includes that of their potentials, and spectra wouldn't show it as it stands. Members can differ in their site and coverage, and their own records have the known errors."], "members": [{"member": "bare Rh(111)", "note": "1s of C in CH, bonded to H, and to 3 Rh of the surface", "r²SCAN": 283.36, "RPBE": 283.46, "PBEsol": 283.61}, {"member": "bare Ir(111)", "note": "1s of C in CH, bonded to H, and to 3 Ir of the surface", "r²SCAN": 283.69, "RPBE": 283.76, "PBEsol": 283.91}], "agreement": {"margin": 0.1, "all methods": {"on_each_member's_sign": {"agree": 2, "disagree": 0}, "on_each_pair's_order": {"agree": 1, "disagree": 0}}, "RPBE against r²SCAN": {"on_each_member's_sign": {"agree": 2, "disagree": 0}, "on_each_pair's_order": {"agree": 1, "disagree": 0}, "mean_difference": 0.085, "mean_absolute_difference_as_percent_of_the_mean_size": 0.0, "mean_absolute_difference_in_changes_between_members_as_percent_of_their_mean_size": 9.1}, "PBEsol against r²SCAN": {"on_each_member's_sign": {"agree": 2, "disagree": 0}, "on_each_pair's_order": {"agree": 1, "disagree": 0}, "mean_difference": 0.235, "mean_absolute_difference_as_percent_of_the_mean_size": 0.1, "mean_absolute_difference_in_changes_between_members_as_percent_of_their_mean_size": 9.1}}}, {"quantity": "shift from the substrate's own line, of a surface atom that the species has changed, in eV", "methods_and_checks": ["Plane-wave PAW DFT in VASP 6.6.1, as the difference of total energies with and without a core hole, corrected on a surface for the hole's periodic images. Each functional takes the same structure, which r²SCAN+rVV10 in our DFT code relaxed, mostly from a learned potential's proposal. Each element's binding energies are tied to one measured line, so the functionals' agreement on their size shows little, and it's their changes between members that test them. The runs have a frozen core, and on our test molecules r²SCAN's 2p shifts of Al, Si, P and S were on average 6 to 7% larger than all-electron PySCF's, by up to 0.6 eV, and some metals' were off by as large a share or more. A small shift whose initial- and final-state parts nearly cancel can be off by a larger one. A member with unlike atoms of an element gives the sort that its note names. Unless the quantity names an element, that atom can be of another element from one member to the next, as the one that binds comes first. Outside metals each face has its own zero, its vacuum level, so a change of binding energy between faces includes that of their potentials, and spectra wouldn't show it as it stands. Members can differ in their site and coverage, and their own records have the known errors."], "members": [{"member": "bare Rh(111)", "note": "3d5/2 of surface Rh bonded to 9 Rh, and to C of the species", "r²SCAN": -0.1, "RPBE": -0.12, "PBEsol": -0.14}, {"member": "bare Ir(111)", "note": "4f7/2 of surface Ir bonded to 9 Ir, and to C of the species", "r²SCAN": -0.23, "RPBE": -0.23, "PBEsol": -0.23}], "agreement": {"margin": 0.1, "all methods": {"on_each_member's_sign": {"agree": 1, "disagree": 0, "too_close_to_tell": 1}, "on_each_pair's_order": {"agree": 0, "disagree": 0, "too_close_to_tell": 1}}, "RPBE against r²SCAN": {"on_each_member's_sign": {"agree": 1, "disagree": 0, "too_close_to_tell": 1}, "on_each_pair's_order": {"agree": 1, "disagree": 0}, "mean_difference": -0.01, "mean_absolute_difference_as_percent_of_the_mean_size": 6.1, "mean_absolute_difference_in_changes_between_members_as_percent_of_their_mean_size": 15.4}, "PBEsol against r²SCAN": {"on_each_member's_sign": {"agree": 1, "disagree": 0, "too_close_to_tell": 1}, "on_each_pair's_order": {"agree": 0, "disagree": 0, "too_close_to_tell": 1}, "mean_difference": -0.02, "mean_absolute_difference_as_percent_of_the_mean_size": 12.1, "mean_absolute_difference_in_changes_between_members_as_percent_of_their_mean_size": 30.8}}}]}